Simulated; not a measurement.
{"formula": "Cs4IrO5", "space_group": "I4", "property": "refractive index and optical absorption", "method": {"name": "r²SCAN by independent particles, moved to HSE06's gap, without excitons, local fields, phonons or spin–orbit coupling", "program": "dft", "known_error": "We have no test on magnets, and in our tests on 54 other crystals with direct gaps over 1.2 eV, it missed the refractive index measured below the gap by 3% on average."}, "notes": ["In a magnet one shift for all transitions is crude, and those within an ion's own shell, which colour many such crystals, are missing. If p, d or f levels of Ir form a band edge, spin–orbit coupling mixes them, which can brighten a weak or forbidden transition, though not one that parity forbids.", "Spin–orbit coupling, which is left out, may change the gap and this spectrum.", "The onsets share the error of HSE06's gap. In our one test on a magnet of a 4d or 5d metal HSE06's gap was about 2 eV wider than the measured one, and in 44 magnetic insulators of 3d metals it missed by 0.7 eV on average.", "The remaining notes are on the crystal's structure and ground state.", "With spin–orbit coupling a gap in r²SCAN is usually too narrow, so it needn't be nearer the real one than the gap without.", "The magnetic orders were compared without spin–orbit coupling, which is strong on Ir, and can change which is lowest.", "r²SCAN can choose the wrong magnetic order, or give one to a crystal that really has none."], "caution": "The crystal's structure or ground state is in some doubt; see the notes after the results.", "values": {"refractive_index_at_long_wavelengths": 1.97, "electronic_permittivity": 3.87, "refractive_index_at_589_nm": 2.09, "refractive_index_at_589_nm_by_polarisation": {"across c": 2.18, "along c": 1.91}, "birefringence_at_long_wavelengths": 0.188, "birefringence_at_589_nm": 0.274, "abbe_number": null, "onset_of_direct_absorption_at_1_per_μm_eV": 2.48, "onset_above_band_gap_eV": 0.07, "onset_of_direct_absorption_at_10_per_μm_eV": 2.59, "direct_absorption_at_589_nm_per_μm": 0, "efficiency_of_an_ideal_solar_cell_0.5_μm_thick_by_direct_absorption_percent": 10.3}, "structure": {"cell": {"a": 8.867, "c": 5.894}, "sites": [["Cs", "8c", 0.1045, 0.2991, 0], ["Ir", "2a", 0, 0, 0.4554], ["O", "2a", 0, 0, 0.1421], ["O", "8c", 0.069, 0.2028, 0.5048]], "relaxed_in": "r²SCAN", "starting_structure": "a calculated one from the Alexandria database"}, "ground_state": {"method": "r²SCAN", "program": "dft", "energy_above_hull_meV_per_atom": 35, "magnetic_order": "antiferromagnetic"}, "notes_on_the_results": {"notes": ["Every transition is moved up by 1.20 eV, which makes the least direct gap 2.44 eV, as in HSE06. The band gap in HSE06 is 2.41 eV, and without phonons nothing is absorbed between the two.", "The transition across r²SCAN's least direct gap is weak: its Kane energy 2|p|²/m is 0.04 eV, as a mean over polarisations (0.06 across c and 0.00 along c). That is summed over the 3 transitions within about 0.03 eV of the lowest. The first transition at that point whose mean Kane energy is 1 eV or more lies 2.72 eV higher.", "The polarisations' onsets lie close together: their spread, from where one reaches 1 per μm to where all do, is 0.05 eV.", "Up to 9 eV, the mean ε₂, smoothed by 0.1 eV, has 5 peaks, of which the lowest in energy and the most prominent are 1.1 at 2.6 eV, 7.5 at 3.8 eV, 3.8 at 5.2 eV and 3.8 at 8.6 eV.", "The mean index rises by 0.3267 from 656 to 486 nm, for an Abbe number of 3.3, which doesn't count, since the crystal absorbs at or near those wavelengths.", "Sunlight (AM1.5G) offers 7.4 mA/cm² above the band gap of 2.41 eV, of which a film 500 nm thick on a mirror, with no reflection at its front, absorbs 5.3. With only the radiative loss of a perfect absorber with that gap, a film's efficiency would be 10.3%.", "The remaining notes are on the crystal's structure and ground state.", "Without a U, the gap in r²SCAN of a compound with moments on an open d shell can be several times too narrow."]}, "run_times": {"this_property": ["HSE06 single point with band energies (20 atoms, 16 k-points, bands at 4 k-points, spin-polarised): 1.9 min on 16 vCPUs (Intel Xeon).", "r²SCAN single point with independent-particle optics (20 atoms, 90 k-points, 45-point k-mesh for the optics, 179 bands, k·p interpolation between the k-points, spin-polarised): 65 s on 16 vCPUs (Intel Xeon).", "r²SCAN single point with independent-particle optics (20 atoms, 90 k-points, 1 k-point for the optics, 40 empty bands, spin-polarised): 56 s on 16 vCPUs (Intel Xeon).", "Together these used 62 vCPU-minutes."]}}